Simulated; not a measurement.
{"material": "amorphous Ti₀.₇Nd₀.₃O₁.₈₅ on GaN", "family": "amorphous insulators on GaN and silicon carbide", "design": {"channel": "GaN", "host": "Ti", "guest": "Nd", "share": 0.3, "nitrogen": 0}, "what": "one periodic stack of amorphous Ti₀.₇Nd₀.₃O₁.₈₅ and GaN(0001), with two interfaces", "formula": "Ga120Nd12Ti28H18N120O83", "method": "Quenched from the melt with the learned potential PET-MAD, and partly relaxed in r²SCAN (our DFT code) with the channel's inner planes held. The barriers use this stack's line-up, HSE06 edges for the channel, and dielectric-dependent PBE0 edges for the vibrating glass. The channel is two mirrored halves, whose backs are capped with hydrogen and face each other across a gap.", "check_against_measurements": {"summary": "Barriers for holes were compared with 18 photoemission values from three groups, mostly of simple oxides on GaN. A change of insulator within one group's values was 0.63 eV off, against 1.03 eV for predicting no change, but among the metal oxides alone it was hardly better than predicting no change. Barriers for electrons failed the same check (1.6 eV off, no better than no change), and oxynitrides, the interface's own dipole and the other properties are unchecked.", "properties": {"barrier for holes": {"bar": "missed, with an error in a change of 0.63 eV, where 0.5 was allowed and predicting no change gives 1.03", "least_change_taken_as_resolved": "0.65 eV"}}, "failed": {"barrier for electrons": "an error in a change of 1.63 eV, against a bar of 0.50 and 1.60 for predicting no change"}}, "known_limit": "Against 12 measured cases on GaN and SiC, ten of this method's conduction edges were within about 0.8 eV, as often high as low. MgO's was about 3 eV too low, and that of an oxide of Al and Ti 1.5 eV too high. So a change in the barrier for electrons between insulators was no better than predicting none. Where our DFT code holds a lanthanide's 4f shell in the core, it uses pslibrary's PAW files with an added f projector. That projector was set by agreement with VASP, so a repeat in VASP isn't wholly independent.", "caveats": ["The learned potential treated Nd as La. DFT has Nd with its 4f shell in the core, so the edges leave out any 4f levels.", "By our own rule, a cell is partly crystallised if its cations' strongest Bragg peak is over half a perfect crystal's. Glassy ones have 0.15 to 0.4 of it, and some lie between.", "The hybrid's gaps of these glasses can miss those of real films by about 2 eV either way. Silica's is 9.9 eV against a measured 8.9 (Afanas'ev and Stesmans, 2000), and MgO's barriers on GaN are 2.3 eV for holes and 0.1 for electrons, against a measured 1.2 and 2.8 (Supardan and colleagues, 2019)."], "against_photoemission": "This very pair wasn't compared. In the check's TiO₂ on GaN, the insulator's conduction edge over the channel's valence edge is 0.53 eV above one group's measured value, and the barrier for holes is 0.34 eV above one group's measured value. This design may miss by another amount.", "quench_ps": 13.8, "partly_crystallised": false, "strongest_bragg_peak_of_the_cations": 0.175, "barriers_ev": {"electrons": 0.623, "holes": 1.184}, "r2scan_gap_at_one_k_point_ev": 1.952, "largest_force_left_ev_angstrom": 0.621, "structure_from_learned_potential": {"lattice_angstrom": [[9.567, 5.524, 0.0], [-9.567, 5.524, 0.0], [0.0, 0.0, 47.707]], "sites_fractional": [["Ga", 0.9988, 0.5032, 0.5871], ["Ga", 0.1707, 0.8357, 0.587], ["Ga", 0.9998, 0.0021, 0.5865], ["Ga", 0.1649, 0.3343, 0.5865], ["Ga", 0.3297, 0.665, 0.5884], ["Ga", 0.3357, 0.1656, 0.5898], ["Ga", 0.498, 0.4973, 0.5887], ["Ga", 0.6638, 0.8344, 0.5889], ["Ga", 0.5009, 0.0031, 0.5863], ["Ga", 0.6714, 0.3354, 0.5883], ["Ga", 0.8342, 0.6682, 0.5872], ["Ga", 0.8271, 0.1611, 0.5876], ["N", 0.1691, 0.67, 0.5739], ["N", 0.3337, 0.002, 0.5738], ["N", 0.1704, 0.1689, 0.5749], ["N", 0.3327, 0.4999, 0.5744], ["N", 0.4966, 0.8323, 0.5746], ["N", 0.5019, 0.3331, 0.5759], ["N", 0.6646, 0.6666, 0.5755], ["N", 0.8302, 0.9963, 0.574], ["N", 0.6678, 0.1688, 0.5737], ["N", 0.8337, 0.5032, 0.5737], ["N", 0.0034, 0.8357, 0.5741], ["N", 0.9947, 0.3315, 0.5747], ["Ga", 0.1676, 0.6675, 0.5333], ["Ga", 0.3332, 0.0005, 0.5334], ["Ga", 0.1679, 0.1669, 0.5338], ["Ga", 0.3337, 0.5004, 0.5336], ["Ga", 0.4995, 0.8328, 0.5338], ["Ga", 0.5002, 0.3331, 0.5344], ["Ga", 0.6663, 0.6668, 0.5342], ["Ga", 0.8325, 0.9991, 0.5334], ["Ga", 0.6672, 0.1674, 0.5333], ["Ga", 0.8334, 0.5004, 0.5334], ["Ga", 0.0006, 0.8335, 0.5334], ["Ga", 0.9989, 0.3329, 0.5337], ["N", 0.0, 0.5, 0.5203], ["N", 0.1667, 0.8333, 0.5203], ["N", 0.0, 0.0, 0.5203], ["N", 0.1667, 0.3333, 0.5203], ["N", 0.3333, 0.6667, 0.5203], ["N", 0.3333, 0.1667, 0.5203], ["N", 0.5, 0.5, 0.5203], ["N", 0.6667, 0.8333, 0.5203], ["N", 0.5, 0.0, 0.5203], ["N", 0.6667, 0.3333, 0.5203], ["N", 0.8333, 0.6667, 0.5203], ["N", 0.8333, 0.1667, 0.5203], ["Ga", 0.0, 0.5, 0.4792], ["Ga", 0.1667, 0.8333, 0.4792], ["Ga", 0.0, 0.0, 0.4792], ["Ga", 0.1667, 0.3333, 0.4792], ["Ga", 0.3333, 0.6667, 0.4792], ["Ga", 0.3333, 0.1667, 0.4792], ["Ga", 0.5, 0.5, 0.4792], ["Ga", 0.6667, 0.8333, 0.4792], ["Ga", 0.5, 0.0, 0.4792], ["Ga", 0.6667, 0.3333, 0.4792], ["Ga", 0.8333, 0.6667, 0.4792], ["Ga", 0.8333, 0.1667, 0.4792], ["N", 0.1667, 0.6667, 0.4658], ["N", 0.3333, 1.0, 0.4658], ["N", 0.1667, 0.1667, 0.4658], ["N", 0.3333, 0.5, 0.4658], ["N", 0.5, 0.8333, 0.4658], ["N", 0.5, 0.3333, 0.4658], ["N", 0.6667, 0.6667, 0.4658], ["N", 0.8333, 1.0, 0.4658], ["N", 0.6667, 0.1667, 0.4658], ["N", 0.8333, 0.5, 0.4658], ["N", 0.0, 0.8333, 0.4658], ["N", 1.0, 0.3333, 0.4658], ["Ga", 0.1667, 0.6667, 0.4248], ["Ga", 0.3333, 1.0, 0.4248], ["Ga", 0.1667, 0.1667, 0.4248], ["Ga", 0.3333, 0.5, 0.4248], ["Ga", 0.5, 0.8333, 0.4248], ["Ga", 0.5, 0.3333, 0.4248], ["Ga", 0.6667, 0.6667, 0.4248], ["Ga", 0.8333, 1.0, 0.4248], ["Ga", 0.6667, 0.1667, 0.4248], ["Ga", 0.8333, 0.5, 0.4248], ["Ga", 0.0, 0.8333, 0.4248], ["Ga", 1.0, 0.3333, 0.4248], ["N", 0.0, 0.5, 0.4114], ["N", 0.1667, 0.8333, 0.4114], ["N", 0.0, 0.0, 0.4114], ["N", 0.1667, 0.3333, 0.4114], ["N", 0.3333, 0.6667, 0.4114], ["N", 0.3333, 0.1667, 0.4114], ["N", 0.5, 0.5, 0.4114], ["N", 0.6667, 0.8333, 0.4114], ["N", 0.5, 0.0, 0.4114], ["N", 0.6667, 0.3333, 0.4114], ["N", 0.8333, 0.6667, 0.4114], ["N", 0.8333, 0.1667, 0.4114], ["Ga", 0.0, 0.5, 0.3704], ["Ga", 0.1667, 0.8333, 0.3704], ["Ga", 0.0, 0.0, 0.3704], ["Ga", 0.1667, 0.3333, 0.3704], ["Ga", 0.3333, 0.6667, 0.3704], ["Ga", 0.3333, 0.1667, 0.3704], ["Ga", 0.5, 0.5, 0.3704], ["Ga", 0.6667, 0.8333, 0.3704], ["Ga", 0.5, 0.0, 0.3704], ["Ga", 0.6667, 0.3333, 0.3704], ["Ga", 0.8333, 0.6667, 0.3704], ["Ga", 0.8333, 0.1667, 0.3704], ["N", 0.1667, 0.6667, 0.3569], ["N", 0.3333, 1.0, 0.3569], ["N", 0.1667, 0.1667, 0.3569], ["N", 0.3333, 0.5, 0.3569], ["N", 0.5, 0.8333, 0.3569], ["N", 0.5, 0.3333, 0.3569], ["N", 0.6667, 0.6667, 0.3569], ["N", 0.8333, 1.0, 0.3569], ["N", 0.6667, 0.1667, 0.3569], ["N", 0.8333, 0.5, 0.3569], ["N", 0.0, 0.8333, 0.3569], ["N", 1.0, 0.3333, 0.3569], ["H", 0.3333, 1.0, 0.3356], ["H", 0.1667, 0.1667, 0.3356], ["H", 0.3333, 0.5, 0.3356], ["H", 0.5, 0.8333, 0.3356], ["H", 0.6667, 0.6667, 0.3356], ["H", 0.6667, 0.1667, 0.3356], ["H", 0.8333, 0.5, 0.3356], ["H", 0.0, 0.8333, 0.3356], ["H", 1.0, 0.3333, 0.3356], ["Ga", 0.9983, 0.4984, 0.0013], ["Ga", 0.1662, 0.8343, 0.9996], ["Ga", 0.9944, 0.9932, 0.9988], ["Ga", 0.1634, 0.3277, 0.0048], ["Ga", 0.3284, 0.6603, 0.0002], ["Ga", 0.3319, 0.1713, 0.9995], ["Ga", 0.5047, 0.5028, 0.9993], ["Ga", 0.6619, 0.8336, 0.0], ["Ga", 0.496, 0.9983, 0.0042], ["Ga", 0.6608, 0.329, 0.9993], ["Ga", 0.8316, 0.6611, 0.9998], ["Ga", 0.8291, 0.1649, 0.9994], ["N", 0.165, 0.6665, 0.013], ["N", 0.3295, 0.0027, 0.0137], ["N", 0.1605, 0.1579, 0.0139], ["N", 0.334, 0.4975, 0.0135], ["N", 0.4949, 0.8282, 0.0143], ["N", 0.4996, 0.3355, 0.0136], ["N", 0.6685, 0.6702, 0.013], ["N", 0.8305, 0.9989, 0.0123], ["N", 0.6654, 0.1656, 0.0138], ["N", 0.8296, 0.4943, 0.0134], ["N", 0.9969, 0.8286, 0.0131], ["N", 0.9957, 0.3307, 0.0145], ["Ga", 0.1668, 0.6671, 0.0544], ["Ga", 0.3319, 0.0005, 0.0546], ["Ga", 0.1659, 0.164, 0.0548], ["Ga", 0.3348, 0.5006, 0.0547], ["Ga", 0.4997, 0.8321, 0.055], ["Ga", 0.5002, 0.3337, 0.0543], ["Ga", 0.6672, 0.6672, 0.0542], ["Ga", 0.8334, 0.0001, 0.0539], ["Ga", 0.6676, 0.1677, 0.0547], ["Ga", 0.8325, 0.4992, 0.0544], ["Ga", 0.9995, 0.8327, 0.0541], ["Ga", 0.9986, 0.3329, 0.0551], ["N", 0.0, 0.5, 0.0679], ["N", 0.1667, 0.8333, 0.0679], ["N", 0.0, 0.0, 0.0679], ["N", 0.1667, 0.3333, 0.0679], ["N", 0.3333, 0.6667, 0.0679], ["N", 0.3333, 0.1667, 0.0679], ["N", 0.5, 0.5, 0.0679], ["N", 0.6667, 0.8333, 0.0679], ["N", 0.5, 0.0, 0.0679], ["N", 0.6667, 0.3333, 0.0679], ["N", 0.8333, 0.6667, 0.0679], ["N", 0.8333, 0.1667, 0.0679], ["Ga", 0.0, 0.5, 0.1089], ["Ga", 0.1667, 0.8333, 0.1089], ["Ga", 0.0, 0.0, 0.1089], ["Ga", 0.1667, 0.3333, 0.1089], ["Ga", 0.3333, 0.6667, 0.1089], ["Ga", 0.3333, 0.1667, 0.1089], ["Ga", 0.5, 0.5, 0.1089], ["Ga", 0.6667, 0.8333, 0.1089], ["Ga", 0.5, 0.0, 0.1089], ["Ga", 0.6667, 0.3333, 0.1089], ["Ga", 0.8333, 0.6667, 0.1089], ["Ga", 0.8333, 0.1667, 0.1089], ["N", 0.1667, 0.6667, 0.1223], ["N", 0.3333, 1.0, 0.1223], ["N", 0.1667, 0.1667, 0.1223], ["N", 0.3333, 0.5, 0.1223], ["N", 0.5, 0.8333, 0.1223], ["N", 0.5, 0.3333, 0.1223], ["N", 0.6667, 0.6667, 0.1223], ["N", 0.8333, 1.0, 0.1223], ["N", 0.6667, 0.1667, 0.1223], ["N", 0.8333, 0.5, 0.1223], ["N", 0.0, 0.8333, 0.1223], ["N", 1.0, 0.3333, 0.1223], ["Ga", 0.1667, 0.6667, 0.1633], ["Ga", 0.3333, 1.0, 0.1633], ["Ga", 0.1667, 0.1667, 0.1633], ["Ga", 0.3333, 0.5, 0.1633], ["Ga", 0.5, 0.8333, 0.1633], ["Ga", 0.5, 0.3333, 0.1633], ["Ga", 0.6667, 0.6667, 0.1633], ["Ga", 0.8333, 1.0, 0.1633], ["Ga", 0.6667, 0.1667, 0.1633], ["Ga", 0.8333, 0.5, 0.1633], ["Ga", 0.0, 0.8333, 0.1633], ["Ga", 1.0, 0.3333, 0.1633], ["N", 0.0, 0.5, 0.1767], ["N", 0.1667, 0.8333, 0.1767], ["N", 0.0, 0.0, 0.1767], ["N", 0.1667, 0.3333, 0.1767], ["N", 0.3333, 0.6667, 0.1767], ["N", 0.3333, 0.1667, 0.1767], ["N", 0.5, 0.5, 0.1767], ["N", 0.6667, 0.8333, 0.1767], ["N", 0.5, 0.0, 0.1767], ["N", 0.6667, 0.3333, 0.1767], ["N", 0.8333, 0.6667, 0.1767], ["N", 0.8333, 0.1667, 0.1767], ["Ga", 0.0, 0.5, 0.2178], ["Ga", 0.1667, 0.8333, 0.2178], ["Ga", 0.0, 0.0, 0.2178], ["Ga", 0.1667, 0.3333, 0.2178], ["Ga", 0.3333, 0.6667, 0.2178], ["Ga", 0.3333, 0.1667, 0.2178], ["Ga", 0.5, 0.5, 0.2178], ["Ga", 0.6667, 0.8333, 0.2178], ["Ga", 0.5, 0.0, 0.2178], ["Ga", 0.6667, 0.3333, 0.2178], ["Ga", 0.8333, 0.6667, 0.2178], ["Ga", 0.8333, 0.1667, 0.2178], ["N", 0.1667, 0.6667, 0.2312], ["N", 0.3333, 1.0, 0.2312], ["N", 0.1667, 0.1667, 0.2312], ["N", 0.3333, 0.5, 0.2312], ["N", 0.5, 0.8333, 0.2312], ["N", 0.5, 0.3333, 0.2312], ["N", 0.6667, 0.6667, 0.2312], ["N", 0.8333, 1.0, 0.2312], ["N", 0.6667, 0.1667, 0.2312], ["N", 0.8333, 0.5, 0.2312], ["N", 0.0, 0.8333, 0.2312], ["N", 1.0, 0.3333, 0.2312], ["H", 0.3333, 1.0, 0.2526], ["H", 0.1667, 0.1667, 0.2526], ["H", 0.3333, 0.5, 0.2526], ["H", 0.5, 0.8333, 0.2526], ["H", 0.6667, 0.6667, 0.2526], ["H", 0.6667, 0.1667, 0.2526], ["H", 0.8333, 0.5, 0.2526], ["H", 0.0, 0.8333, 0.2526], ["H", 1.0, 0.3333, 0.2526], ["O", 0.1468, 0.6277, 0.6798], ["O", 0.1678, 0.8495, 0.9607], ["O", 0.1958, 0.6896, 0.7758], ["O", 0.1842, 0.8669, 0.6273], ["Ti", 0.7062, 0.9918, 0.8345], ["O", 0.6152, 0.7494, 0.7447], ["Ti", 0.2493, 0.1115, 0.8787], ["Ti", 0.9867, 0.2084, 0.6448], ["O", 0.0906, 0.942, 0.8649], ["O", 0.5915, 0.3457, 0.8486], ["O", 0.1247, 0.6559, 0.8723], ["O", 0.725, 0.3585, 0.625], ["O", 0.892, 0.0731, 0.8403], ["O", 0.4642, 0.9019, 0.7575], ["Ti", 0.0068, 0.8502, 0.6396], ["O", 0.9568, 0.3454, 0.6596], ["Ti", 0.1473, 0.4788, 0.7107], ["Ti", 0.7219, 0.9008, 0.7646], ["O", 0.4969, 0.3589, 0.7942], ["O", 0.4832, 0.9812, 0.9656], ["O", 0.8646, 0.6998, 0.625], ["O", 0.7054, 0.946, 0.6818], ["O", 0.7227, 0.2968, 0.7312], ["Nd", 0.399, 0.1129, 0.8078], ["Ti", 0.0717, 0.9008, 0.9383], ["O", 0.1915, 0.8314, 0.7234], ["O", 0.9468, 0.7708, 0.914], ["Ti", 0.5427, 0.4572, 0.8809], ["Nd", 0.32, 0.293, 0.666], ["Ti", 0.3758, 0.7863, 0.7862], ["O", 0.9107, 0.9782, 0.7629], ["O", 0.0099, 0.8194, 0.676], ["O", 0.4493, 0.9128, 0.669], ["Ti", 0.1427, 0.5204, 0.65], ["O", 0.2227, 0.4448, 0.6764], ["O", 0.5412, 0.5404, 0.8443], ["Ti", 0.4908, 0.6547, 0.6431], ["O", 0.8461, 0.1852, 0.9602], ["O", 0.1456, 0.3288, 0.6253], ["Nd", 0.4302, 0.4703, 0.7537], ["Ti", 0.126, 0.0773, 0.7668], ["O", 0.6459, 0.3096, 0.9607], ["O", 0.4102, 0.2902, 0.8973], ["O", 0.7196, 0.0344, 0.7409], ["O", 0.1485, 0.316, 0.966], ["O", 0.1172, 0.0442, 0.7255], ["O", 0.3426, 0.2052, 0.9614], ["O", 0.8855, 0.5607, 0.7721], ["Nd", 0.0904, 0.4281, 0.867], ["O", 0.6383, 0.4709, 0.7335], ["O", 0.6363, 0.8386, 0.9601], ["O", 0.3365, 0.6641, 0.9609], ["O", 0.3011, 0.0538, 0.6797], ["Ti", 0.0069, 0.671, 0.695], ["O", 0.8175, 0.6293, 0.9615], ["Nd", 0.7088, 0.7092, 0.9332], ["O", 0.2886, 0.0588, 0.7618], ["Ti", 0.6368, 0.0025, 0.6542], ["Ti", 0.3529, 0.9987, 0.6476], ["O", 0.1711, 0.1987, 0.8597], ["O", 0.3489, 0.1537, 0.6284], ["O", 0.209, 0.0371, 0.9149], ["Ti", 0.6096, 0.1169, 0.7495], ["O", 0.3115, 0.5705, 0.73], ["O", 0.5997, 0.1669, 0.7832], ["O", 0.9088, 0.8315, 0.8267], ["Ti", 0.4726, 0.6566, 0.8338], ["O", 0.856, 0.5129, 0.6838], ["O", 0.6849, 0.6379, 0.7925], ["O", 0.3757, 0.8817, 0.817], ["O", 0.0458, 0.3072, 0.7216], ["O", 0.5065, 0.0267, 0.6241], ["O", 0.025, 0.5487, 0.7278], ["O", 0.6913, 0.1713, 0.6705], ["O", 0.6475, 0.1097, 0.8471], ["O", 0.9141, 0.689, 0.7262], ["O", 0.0701, 0.3626, 0.9127], ["O", 0.3214, 0.6378, 0.628], ["Ti", 0.6252, 0.478, 0.8171], ["O", 0.482, 0.4975, 0.6277], ["Nd", 0.4574, 0.1247, 0.9334], ["O", 0.3183, 0.5999, 0.8523], ["O", 0.0562, 0.1506, 0.6717], ["Nd", 0.3551, 0.8407, 0.8675], ["Nd", 0.3345, 0.3881, 0.9354], ["O", 0.0, 0.4788, 0.9619], ["Ti", 0.8184, 0.4962, 0.7378], ["O", 0.0415, 0.5455, 0.6236], ["Nd", 0.9409, 0.6924, 0.8664], ["Ti", 0.0767, 0.717, 0.754], ["Ti", 0.4705, 0.8305, 0.9479], ["Nd", 0.4841, 0.8043, 0.7102], ["O", 0.8237, 0.5633, 0.8237], ["O", 0.9727, 0.9553, 0.9599], ["O", 0.0359, 0.825, 0.7768], ["Ti", 0.6898, 0.2716, 0.8665], ["O", 0.6531, 0.2472, 0.903], ["O", 0.2043, 0.2564, 0.7662], ["O", 0.476, 0.104, 0.7229], ["O", 0.6626, 0.9275, 0.7996], ["O", 0.4495, 0.8791, 0.9131], ["O", 0.003, 0.0027, 0.6253], ["Ti", 0.0342, 0.0236, 0.8374], ["Nd", 0.9244, 0.0768, 0.7123], ["Ti", 0.2685, 0.0229, 0.7215], ["O", 0.5223, 0.5272, 0.9607], ["O", 0.386, 0.2919, 0.7153], ["Ti", 0.01, 0.3268, 0.9489], ["O", 0.4962, 0.5619, 0.9017], ["O", 0.5821, 0.3352, 0.6756], ["Ti", 0.5546, 0.3008, 0.7121], ["O", 0.1488, 0.0691, 0.8082], ["O", 0.5794, 0.8259, 0.8524], ["O", 0.8713, 0.399, 0.8666], ["O", 0.6226, 0.8245, 0.6273], ["O", 0.3669, 0.0665, 0.8615], ["Nd", 0.814, 0.4548, 0.9326], ["O", 0.7181, 0.5365, 0.8948], ["Ti", 0.8717, 0.7061, 0.7972], ["O", 0.4998, 0.6485, 0.6788], ["O", 0.8128, 0.1146, 0.6259], ["O", 0.4216, 0.6465, 0.7973], ["Ti", 0.76, 0.3506, 0.6606]]}, "structure_after_r2scan": {"lattice_angstrom": [[9.567, 5.524, 0.0], [-9.567, 5.524, 0.0], [0.0, 0.0, 47.707]], "sites_fractional": [["Ga", 0.9967, 0.5004, 0.588], ["Ga", 0.1664, 0.8364, 0.5868], ["Ga", 0.9949, 0.0005, 0.5871], ["Ga", 0.1617, 0.3328, 0.5884], ["Ga", 0.3265, 0.6632, 0.5902], ["Ga", 0.3325, 0.1684, 0.5882], ["Ga", 0.495, 0.4999, 0.5901], ["Ga", 0.662, 0.834, 0.5894], ["Ga", 0.4983, 0.0014, 0.5876], ["Ga", 0.6677, 0.3357, 0.5875], ["Ga", 0.8315, 0.6665, 0.5876], ["Ga", 0.8281, 0.1636, 0.5874], ["N", 0.1657, 0.6692, 0.5751], ["N", 0.3324, 0.0029, 0.5742], ["N", 0.1653, 0.1675, 0.5752], ["N", 0.3288, 0.4986, 0.5752], ["N", 0.4937, 0.8312, 0.5754], ["N", 0.4986, 0.336, 0.5756], ["N", 0.6628, 0.6663, 0.5759], ["N", 0.8277, 0.9961, 0.5739], ["N", 0.6642, 0.167, 0.5743], ["N", 0.8329, 0.5022, 0.574], ["N", 0.9995, 0.8354, 0.5741], ["N", 0.9955, 0.3318, 0.5746], ["Ga", 0.1673, 0.667, 0.534], ["Ga", 0.3335, 0.0005, 0.5335], ["Ga", 0.1668, 0.1672, 0.534], ["Ga", 0.3329, 0.5001, 0.5343], ["Ga", 0.4989, 0.8325, 0.5343], ["Ga", 0.4998, 0.3342, 0.5342], ["Ga", 0.6658, 0.6667, 0.5345], ["Ga", 0.8321, 0.9989, 0.5335], ["Ga", 0.6666, 0.1667, 0.5336], ["Ga", 0.8338, 0.5006, 0.5335], ["Ga", 0.0001, 0.8336, 0.5335], ["Ga", 0.9996, 0.333, 0.5339], ["N", 0.0, 0.5, 0.5203], ["N", 0.1667, 0.8333, 0.5203], ["N", 0.0, 0.0, 0.5203], ["N", 0.1667, 0.3333, 0.5203], ["N", 0.3333, 0.6667, 0.5203], ["N", 0.3333, 0.1667, 0.5203], ["N", 0.5, 0.5, 0.5203], ["N", 0.6667, 0.8333, 0.5203], ["N", 0.5, 0.0, 0.5203], ["N", 0.6667, 0.3333, 0.5203], ["N", 0.8333, 0.6667, 0.5203], ["N", 0.8333, 0.1667, 0.5203], ["Ga", 0.0, 0.5, 0.4792], ["Ga", 0.1667, 0.8333, 0.4792], ["Ga", 0.0, 0.0, 0.4792], ["Ga", 0.1667, 0.3333, 0.4792], ["Ga", 0.3333, 0.6667, 0.4792], ["Ga", 0.3333, 0.1667, 0.4792], ["Ga", 0.5, 0.5, 0.4792], ["Ga", 0.6667, 0.8333, 0.4792], ["Ga", 0.5, 0.0, 0.4792], ["Ga", 0.6667, 0.3333, 0.4792], ["Ga", 0.8333, 0.6667, 0.4792], ["Ga", 0.8333, 0.1667, 0.4792], ["N", 0.1667, 0.6667, 0.4658], ["N", 0.3333, 1.0, 0.4658], ["N", 0.1667, 0.1667, 0.4658], ["N", 0.3333, 0.5, 0.4658], ["N", 0.5, 0.8333, 0.4658], ["N", 0.5, 0.3333, 0.4658], ["N", 0.6667, 0.6667, 0.4658], ["N", 0.8333, 1.0, 0.4658], ["N", 0.6667, 0.1667, 0.4658], ["N", 0.8333, 0.5, 0.4658], ["N", 0.0, 0.8333, 0.4658], ["N", 1.0, 0.3333, 0.4658], ["Ga", 0.1667, 0.6667, 0.4248], ["Ga", 0.3333, 1.0, 0.4248], ["Ga", 0.1667, 0.1667, 0.4248], ["Ga", 0.3333, 0.5, 0.4248], ["Ga", 0.5, 0.8333, 0.4248], ["Ga", 0.5, 0.3333, 0.4248], ["Ga", 0.6667, 0.6667, 0.4248], ["Ga", 0.8333, 1.0, 0.4248], ["Ga", 0.6667, 0.1667, 0.4248], ["Ga", 0.8333, 0.5, 0.4248], ["Ga", 0.0, 0.8333, 0.4248], ["Ga", 1.0, 0.3333, 0.4248], ["N", 0.0, 0.5, 0.4114], ["N", 0.1667, 0.8333, 0.4114], ["N", 0.0, 0.0, 0.4114], ["N", 0.1667, 0.3333, 0.4114], ["N", 0.3333, 0.6667, 0.4114], ["N", 0.3333, 0.1667, 0.4114], ["N", 0.5, 0.5, 0.4114], ["N", 0.6667, 0.8333, 0.4114], ["N", 0.5, 0.0, 0.4114], ["N", 0.6667, 0.3333, 0.4114], ["N", 0.8333, 0.6667, 0.4114], ["N", 0.8333, 0.1667, 0.4114], ["Ga", 0.0, 0.5, 0.3704], ["Ga", 0.1667, 0.8333, 0.3704], ["Ga", 0.0, 0.0, 0.3704], ["Ga", 0.1667, 0.3333, 0.3704], ["Ga", 0.3333, 0.6667, 0.3704], ["Ga", 0.3333, 0.1667, 0.3704], ["Ga", 0.5, 0.5, 0.3704], ["Ga", 0.6667, 0.8333, 0.3704], ["Ga", 0.5, 0.0, 0.3704], ["Ga", 0.6667, 0.3333, 0.3704], ["Ga", 0.8333, 0.6667, 0.3704], ["Ga", 0.8333, 0.1667, 0.3704], ["N", 0.1667, 0.6667, 0.3569], ["N", 0.3333, 1.0, 0.3569], ["N", 0.1667, 0.1667, 0.3569], ["N", 0.3333, 0.5, 0.3569], ["N", 0.5, 0.8333, 0.3569], ["N", 0.5, 0.3333, 0.3569], ["N", 0.6667, 0.6667, 0.3569], ["N", 0.8333, 1.0, 0.3569], ["N", 0.6667, 0.1667, 0.3569], ["N", 0.8333, 0.5, 0.3569], ["N", 0.0, 0.8333, 0.3569], ["N", 1.0, 0.3333, 0.3569], ["H", 0.3333, 1.0, 0.3356], ["H", 0.1667, 0.1667, 0.3356], ["H", 0.3333, 0.5, 0.3356], ["H", 0.5, 0.8333, 0.3356], ["H", 0.6667, 0.6667, 0.3356], ["H", 0.6667, 0.1667, 0.3356], ["H", 0.8333, 0.5, 0.3356], ["H", 0.0, 0.8333, 0.3356], ["H", 1.0, 0.3333, 0.3356], ["Ga", 0.9996, 0.4987, 0.0005], ["Ga", 0.1654, 0.833, 0.9994], ["Ga", 0.9974, 0.9948, 0.9985], ["Ga", 0.1662, 0.3299, 0.0052], ["Ga", 0.3303, 0.662, 0.9999], ["Ga", 0.3335, 0.1714, 0.9991], ["Ga", 0.5046, 0.5027, 0.9991], ["Ga", 0.6634, 0.8338, 0.9993], ["Ga", 0.4971, 0.9983, 0.0035], ["Ga", 0.6617, 0.3289, 0.9994], ["Ga", 0.8315, 0.6613, 0.9995], ["Ga", 0.8324, 0.1656, 0.9987], ["N", 0.1657, 0.6659, 0.0129], ["N", 0.3303, 0.0018, 0.0134], ["N", 0.1627, 0.1595, 0.0139], ["N", 0.3359, 0.4999, 0.0139], ["N", 0.4972, 0.8295, 0.0141], ["N", 0.5007, 0.3357, 0.0137], ["N", 0.6688, 0.6704, 0.013], ["N", 0.8322, 0.999, 0.0121], ["N", 0.6674, 0.1651, 0.0135], ["N", 0.8315, 0.495, 0.0132], ["N", 0.9972, 0.8291, 0.0132], ["N", 0.9973, 0.3318, 0.0144], ["Ga", 0.1666, 0.6669, 0.0541], ["Ga", 0.332, 0.0005, 0.0543], ["Ga", 0.1662, 0.1641, 0.0546], ["Ga", 0.3352, 0.5013, 0.0547], ["Ga", 0.5, 0.8323, 0.0547], ["Ga", 0.5002, 0.3338, 0.0542], ["Ga", 0.6672, 0.6674, 0.0539], ["Ga", 0.8334, 1.0, 0.0536], ["Ga", 0.6678, 0.1675, 0.0544], ["Ga", 0.8328, 0.4993, 0.0541], ["Ga", 0.9994, 0.8327, 0.0539], ["Ga", 0.9984, 0.3331, 0.0549], ["N", 0.0, 0.5, 0.0679], ["N", 0.1667, 0.8333, 0.0679], ["N", 0.0, 0.0, 0.0679], ["N", 0.1667, 0.3333, 0.0679], ["N", 0.3333, 0.6667, 0.0679], ["N", 0.3333, 0.1667, 0.0679], ["N", 0.5, 0.5, 0.0679], ["N", 0.6667, 0.8333, 0.0679], ["N", 0.5, 0.0, 0.0679], ["N", 0.6667, 0.3333, 0.0679], ["N", 0.8333, 0.6667, 0.0679], ["N", 0.8333, 0.1667, 0.0679], ["Ga", 0.0, 0.5, 0.1089], ["Ga", 0.1667, 0.8333, 0.1089], ["Ga", 0.0, 0.0, 0.1089], ["Ga", 0.1667, 0.3333, 0.1089], ["Ga", 0.3333, 0.6667, 0.1089], ["Ga", 0.3333, 0.1667, 0.1089], ["Ga", 0.5, 0.5, 0.1089], ["Ga", 0.6667, 0.8333, 0.1089], ["Ga", 0.5, 0.0, 0.1089], ["Ga", 0.6667, 0.3333, 0.1089], ["Ga", 0.8333, 0.6667, 0.1089], ["Ga", 0.8333, 0.1667, 0.1089], ["N", 0.1667, 0.6667, 0.1223], ["N", 0.3333, 1.0, 0.1223], ["N", 0.1667, 0.1667, 0.1223], ["N", 0.3333, 0.5, 0.1223], ["N", 0.5, 0.8333, 0.1223], ["N", 0.5, 0.3333, 0.1223], ["N", 0.6667, 0.6667, 0.1223], ["N", 0.8333, 1.0, 0.1223], ["N", 0.6667, 0.1667, 0.1223], ["N", 0.8333, 0.5, 0.1223], ["N", 0.0, 0.8333, 0.1223], ["N", 1.0, 0.3333, 0.1223], ["Ga", 0.1667, 0.6667, 0.1633], ["Ga", 0.3333, 1.0, 0.1633], ["Ga", 0.1667, 0.1667, 0.1633], ["Ga", 0.3333, 0.5, 0.1633], ["Ga", 0.5, 0.8333, 0.1633], ["Ga", 0.5, 0.3333, 0.1633], ["Ga", 0.6667, 0.6667, 0.1633], ["Ga", 0.8333, 1.0, 0.1633], ["Ga", 0.6667, 0.1667, 0.1633], ["Ga", 0.8333, 0.5, 0.1633], ["Ga", 0.0, 0.8333, 0.1633], ["Ga", 1.0, 0.3333, 0.1633], ["N", 0.0, 0.5, 0.1767], ["N", 0.1667, 0.8333, 0.1767], ["N", 0.0, 0.0, 0.1767], ["N", 0.1667, 0.3333, 0.1767], ["N", 0.3333, 0.6667, 0.1767], ["N", 0.3333, 0.1667, 0.1767], ["N", 0.5, 0.5, 0.1767], ["N", 0.6667, 0.8333, 0.1767], ["N", 0.5, 0.0, 0.1767], ["N", 0.6667, 0.3333, 0.1767], ["N", 0.8333, 0.6667, 0.1767], ["N", 0.8333, 0.1667, 0.1767], ["Ga", 0.0, 0.5, 0.2178], ["Ga", 0.1667, 0.8333, 0.2178], ["Ga", 0.0, 0.0, 0.2178], ["Ga", 0.1667, 0.3333, 0.2178], ["Ga", 0.3333, 0.6667, 0.2178], ["Ga", 0.3333, 0.1667, 0.2178], ["Ga", 0.5, 0.5, 0.2178], ["Ga", 0.6667, 0.8333, 0.2178], ["Ga", 0.5, 0.0, 0.2178], ["Ga", 0.6667, 0.3333, 0.2178], ["Ga", 0.8333, 0.6667, 0.2178], ["Ga", 0.8333, 0.1667, 0.2178], ["N", 0.1667, 0.6667, 0.2312], ["N", 0.3333, 1.0, 0.2312], ["N", 0.1667, 0.1667, 0.2312], ["N", 0.3333, 0.5, 0.2312], ["N", 0.5, 0.8333, 0.2312], ["N", 0.5, 0.3333, 0.2312], ["N", 0.6667, 0.6667, 0.2312], ["N", 0.8333, 1.0, 0.2312], ["N", 0.6667, 0.1667, 0.2312], ["N", 0.8333, 0.5, 0.2312], ["N", 0.0, 0.8333, 0.2312], ["N", 1.0, 0.3333, 0.2312], ["H", 0.3333, 1.0, 0.2526], ["H", 0.1667, 0.1667, 0.2526], ["H", 0.3333, 0.5, 0.2526], ["H", 0.5, 0.8333, 0.2526], ["H", 0.6667, 0.6667, 0.2526], ["H", 0.6667, 0.1667, 0.2526], ["H", 0.8333, 0.5, 0.2526], ["H", 0.0, 0.8333, 0.2526], ["H", 1.0, 0.3333, 0.2526], ["O", 0.1342, 0.6071, 0.6806], ["O", 0.1559, 0.8342, 0.9609], ["O", 0.1924, 0.6948, 0.7767], ["O", 0.1744, 0.872, 0.6268], ["Ti", 0.724, 0.9942, 0.8357], ["O", 0.6558, 0.7601, 0.7488], ["Ti", 0.2625, 0.1, 0.8785], ["Ti", 0.9828, 0.1755, 0.6474], ["O", 0.1067, 0.9308, 0.8655], ["O", 0.6005, 0.3451, 0.8531], ["O", 0.1445, 0.6701, 0.8747], ["O", 0.6953, 0.3547, 0.6248], ["O", 0.9016, 0.0552, 0.8448], ["O", 0.4691, 0.8958, 0.7546], ["Ti", 0.9968, 0.8452, 0.6411], ["O", 0.9798, 0.3182, 0.6659], ["Ti", 0.1758, 0.5006, 0.7127], ["Ti", 0.7538, 0.9265, 0.7644], ["O", 0.5069, 0.3473, 0.7966], ["O", 0.4842, 0.9815, 0.9649], ["O", 0.8636, 0.693, 0.6254], ["O", 0.796, 0.0121, 0.6753], ["O", 0.7266, 0.292, 0.7311], ["Nd", 0.4011, 0.1036, 0.8067], ["Ti", 0.0752, 0.9005, 0.9378], ["O", 0.1822, 0.824, 0.7232], ["O", 0.941, 0.7756, 0.914], ["Ti", 0.5439, 0.4525, 0.8825], ["Nd", 0.3321, 0.3152, 0.6666], ["Ti", 0.3754, 0.782, 0.7836], ["O", 0.9425, 0.0216, 0.7621], ["O", 0.0067, 0.8063, 0.6767], ["O", 0.4969, 0.881, 0.6721], ["Ti", 0.1312, 0.4911, 0.6511], ["O", 0.2553, 0.4688, 0.6784], ["O", 0.5284, 0.5252, 0.8462], ["Ti", 0.4885, 0.6657, 0.6462], ["O", 0.8595, 0.184, 0.9598], ["O", 0.1443, 0.3203, 0.6275], ["Nd", 0.4481, 0.4789, 0.7583], ["Ti", 0.1453, 0.091, 0.7676], ["O", 0.6476, 0.3062, 0.9612], ["O", 0.417, 0.2836, 0.8993], ["O", 0.7266, 0.031, 0.7368], ["O", 0.1599, 0.3302, 0.9667], ["O", 0.1335, 0.0578, 0.7261], ["O", 0.3438, 0.2007, 0.9613], ["O", 0.8862, 0.5518, 0.7746], ["Nd", 0.1102, 0.4527, 0.8698], ["O", 0.641, 0.4661, 0.7383], ["O", 0.6387, 0.8364, 0.9595], ["O", 0.3372, 0.6723, 0.961], ["O", 0.3103, 0.0468, 0.6799], ["Ti", 0.9994, 0.6531, 0.6952], ["O", 0.8131, 0.6274, 0.9616], ["Nd", 0.7019, 0.6996, 0.9325], ["O", 0.2862, 0.0411, 0.7627], ["Ti", 0.6559, 0.0079, 0.6544], ["Ti", 0.3427, 0.0151, 0.6445], ["O", 0.1854, 0.1864, 0.8598], ["O", 0.3402, 0.1627, 0.6278], ["O", 0.2255, 0.0277, 0.9155], ["Ti", 0.6105, 0.1113, 0.7479], ["O", 0.3394, 0.5903, 0.7328], ["O", 0.6007, 0.1537, 0.7819], ["O", 0.9168, 0.8183, 0.8296], ["Ti", 0.4819, 0.6547, 0.8315], ["O", 0.8481, 0.4968, 0.6835], ["O", 0.6778, 0.628, 0.7984], ["O", 0.3915, 0.8831, 0.8148], ["O", 0.0863, 0.3332, 0.7259], ["O", 0.4894, 0.0113, 0.6263], ["O", 0.0304, 0.5485, 0.7293], ["O", 0.6729, 0.1726, 0.6693], ["O", 0.6805, 0.1223, 0.8498], ["O", 0.9062, 0.672, 0.727], ["O", 0.1045, 0.3658, 0.9133], ["O", 0.3127, 0.6335, 0.6293], ["Ti", 0.6261, 0.4662, 0.8209], ["O", 0.4782, 0.5085, 0.6289], ["Nd", 0.4663, 0.128, 0.933], ["O", 0.3241, 0.6046, 0.8489], ["O", 0.093, 0.1498, 0.6728], ["Nd", 0.3716, 0.8429, 0.8653], ["Nd", 0.3345, 0.3767, 0.935], ["O", 0.9992, 0.4764, 0.9608], ["Ti", 0.8214, 0.4844, 0.7405], ["O", 0.022, 0.5093, 0.6255], ["Nd", 0.9489, 0.6884, 0.8682], ["Ti", 0.0701, 0.7178, 0.7542], ["Ti", 0.4744, 0.8326, 0.9466], ["Nd", 0.5258, 0.7962, 0.7135], ["O", 0.8245, 0.5509, 0.8268], ["O", 0.9897, 0.9688, 0.9599], ["O", 0.0132, 0.8161, 0.7764], ["Ti", 0.7087, 0.2785, 0.869], ["O", 0.6641, 0.2496, 0.9051], ["O", 0.2412, 0.2708, 0.7698], ["O", 0.4734, 0.1163, 0.7244], ["O", 0.6989, 0.9499, 0.7995], ["O", 0.4589, 0.8825, 0.9117], ["O", 0.9888, 0.9977, 0.626], ["Ti", 0.047, 0.0147, 0.8387], ["Nd", 0.96, 0.1135, 0.713], ["Ti", 0.2682, 0.0135, 0.7214], ["O", 0.517, 0.5242, 0.9609], ["O", 0.3912, 0.3172, 0.7168], ["Ti", 0.0207, 0.33, 0.948], ["O", 0.4928, 0.5565, 0.9034], ["O", 0.564, 0.3413, 0.6767], ["Ti", 0.5475, 0.3091, 0.7146], ["O", 0.1561, 0.0598, 0.8084], ["O", 0.5856, 0.8232, 0.8506], ["O", 0.8892, 0.4179, 0.8734], ["O", 0.6263, 0.8252, 0.6278], ["O", 0.3835, 0.0624, 0.8601], ["Nd", 0.8128, 0.4564, 0.9333], ["O", 0.7204, 0.5403, 0.8972], ["Ti", 0.8675, 0.6933, 0.7999], ["O", 0.5366, 0.6509, 0.6801], ["O", 0.8161, 0.1244, 0.6249], ["O", 0.4312, 0.6489, 0.7948], ["Ti", 0.7227, 0.3461, 0.6607]]}, "definitions": "The barrier for holes is the channel's valence edge less the insulator's, and that for electrons is the insulator's conduction edge less the channel's. By our own rule, the glass's valence edge passes over one filled level for every 20 anions, which in oxides usually puts it 0.2 to 0.7 eV under the highest, and with nitrogen can put it further. Its conduction edge passes over up to as many empty levels that are spread over fewer than ten atoms.", "run_times": ["r²SCAN and HSE06 on the channel's crystal in our DFT code (4 atoms): 11 s on 16 vCPUs (Intel Xeon).", "melt, quench and vibrations of the glass with PET-MAD, 6 runs (97 atoms): 1,453 to 2,332 s each on 4 vCPUs (AMD EPYC).", "r²SCAN relaxation of the glass in our DFT code, 6 runs (97 atoms): 340 to 1,098 s each on 16 vCPUs (Intel Xeon).", "levels of the glass in our DFT code, once with HSE06 and twice with dielectric-dependent PBE0, 6 runs (97 atoms): 421 to 901 s each on 16 vCPUs (Intel Xeon).", "melt and quench of the insulator on the channel with PET-MAD, 10 runs (291 atoms): 588 to 1,974 s each on 16 vCPUs (AMD EPYC, Intel Xeon).", "r²SCAN relaxation of the stack in our DFT code, 10 runs (381 atoms): 608 to 1,703 s each on 16 vCPUs (Intel Xeon)."]}